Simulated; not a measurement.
{"formula": "Pd2Te3", "space_group": "P-3m1", "property": "Raman spectrum", "method": {"name": "harmonic modes at Γ, from force constants by displacements in r²SCAN+rVV10", "program": "The DFT code, with our own scripts for the modes and their symmetries", "known_error": "In our tests on 8 metals, half of 23 measured Raman lines were met within 2.1%, but three were 13 to 15% off."}, "notes": ["Only a few kinds of bond are examined in naming a mode's motion, so it may also stretch others.", "The lines' areas aren't calculated.", "The k-points can move a metal's low modes far: in our tests a denser mesh raised one by half in one metal, and made a large imaginary one real in another.", "The values leave out spin–orbit coupling."], "caution": "Some of these results are doubtful; see the notes after them.", "values": {"lines_allowed_by_symmetry": 8, "strongest_line_cm-1": null, "strongest_line_percent_of_area": null, "strongest_line_efficiency_1e-9_per_cm_per_sr": null, "total_efficiency_1e-9_per_cm_per_sr": null, "lines": [{"frequency_cm-1": 29, "symmetry": "Eg", "kinetic_energy_and_motion": "Te 68%, Pd 32%"}, {"frequency_cm-1": 72, "symmetry": "A1g", "kinetic_energy_and_motion": "Te 71%, Pd 29%"}, {"frequency_cm-1": 83, "symmetry": "Eg", "kinetic_energy_and_motion": "Te 96%"}, {"frequency_cm-1": 107, "symmetry": "Eg", "kinetic_energy_and_motion": "Te 99%"}, {"frequency_cm-1": 125, "symmetry": "A1g", "kinetic_energy_and_motion": "Te 100%"}, {"frequency_cm-1": 128, "symmetry": "A1g", "kinetic_energy_and_motion": "Te 99%"}, {"frequency_cm-1": 154, "symmetry": "A1g", "kinetic_energy_and_motion": "Pd 70%, Te 30%; stretches Pd–Te"}, {"frequency_cm-1": 160, "symmetry": "Eg", "kinetic_energy_and_motion": "Pd 64%, Te 36%; stretches Pd–Te"}], "optical_modes_by_where_symmetry_allows_them": {"Raman": "4A1g + 4Eg", "infrared": "5A2u + 5Eu"}}, "structure": {"cell": {"a": 4.097, "c": 15.978}, "sites": [["Pd", "1a", 0, 0, 0], ["Pd", "1b", 0, 0, 0.5], ["Pd", "2c", 0, 0, 0.1832], ["Te", "2d", "1/3", "2/3", 0.0926], ["Te", "2d", "1/3", "2/3", 0.4154], ["Te", "2d", "1/3", "2/3", 0.7331]], "relaxed_in": "r²SCAN+rVV10", "starting_structure": "a calculated one from the Open Quantum Materials Database"}, "ground_state": {"method": "r²SCAN+rVV10", "program": "dft", "energy_above_hull_meV_per_atom": 13, "magnetic_order": "none"}, "notes_on_the_results": {"notes": ["In r²SCAN+rVV10 the crystal has no gap, so any laser would be in resonance.", "A separate calculation of its harmonic spectrum, by frozen waves, found no imaginary mode at its own wavevectors.", "The remaining notes are on the crystal's structure and ground state.", "Only estimates put some other structures of this formula higher, so one may still be lower. They rest on stored DFT results in the DFT code's r²SCAN, shifted by a fit to the scale of the DFT code's r²SCAN+rVV10. Only the shift depends on structures that a learned potential relaxed."]}, "run_times": {"this_property": ["r²SCAN+rVV10 finite-difference Γ-point phonons with their ground state (10 atoms, 576 k-points): 4.7 min on 16 vCPUs (AMD EPYC)."]}}